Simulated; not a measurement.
{"formula": "FeGeSi30", "space_group": "P1", "property": "electric field gradients and quadrupole couplings", "method": {"name": "r²SCAN", "program": "dft", "known_error": "In our tests on 74 crystals, 83 quadrupole couplings of various elements lay typically 10% from the measured ones, and within 25% four times in five, though small ones can be far off."}, "notes": ["The gradients are for atoms at rest. Vzz is the tensor's principal value of largest size. A coupling is the size of eQVzz/h, for the isotope's tabulated quadrupole moment Q (Stone, IAEA, INDC(NDS)-0833, 2021). A site's number counts its element's sites in the structure's order.", "The remaining notes are on the crystal's structure and ground state.", "r²SCAN puts the magnetic metals Cr, Fe and Co too low in energy beside many of their compounds, so one that has been made can seem unstable, most of all where that element is among its competing phases.", "In an intermetallic compound, boride, carbide or silicide of a transition metal, the gap in r²SCAN can be too wide as well as too narrow."], "caution": "Some of these results are doubtful; see the notes after them.", "values": {"sites": {"Fe": {"Vzz_1e21_V_per_m2": 0.46, "asymmetry": 0.78}, "Ge": {"Vzz_1e21_V_per_m2": 1.6, "asymmetry": 0.54, "Vzz_axis": "at 86° to its shortest bond (to Si)", "isotope": "73Ge", "quadrupole_coupling_size_MHz": 7.56, "highest_NQR_line_MHz": 1.23}, "Si1": {"Vzz_1e21_V_per_m2": 0.49, "asymmetry": 0.32}, "Si2": {"Vzz_1e21_V_per_m2": -0.71, "asymmetry": 0.81}, "Si3": {"Vzz_1e21_V_per_m2": -1.57, "asymmetry": 0.06}, "Si4": {"Vzz_1e21_V_per_m2": 0.52, "asymmetry": 0.69}, "Si5": {"Vzz_1e21_V_per_m2": 0.4, "asymmetry": 0.37}, "Si6": {"Vzz_1e21_V_per_m2": 0.49, "asymmetry": 0.57}, "Si7": {"Vzz_1e21_V_per_m2": 0.57, "asymmetry": 0.7}, "Si8": {"Vzz_1e21_V_per_m2": 0.51, "asymmetry": 0.65}, "Si9": {"Vzz_1e21_V_per_m2": 0.52, "asymmetry": 0.52}, "Si10": {"Vzz_1e21_V_per_m2": 0.194, "asymmetry": 0.41}, "Si11": {"Vzz_1e21_V_per_m2": 1.01, "asymmetry": 0.43}, "Si12": {"Vzz_1e21_V_per_m2": -0.169, "asymmetry": 0.86}, "Si13": {"Vzz_1e21_V_per_m2": 0.44, "asymmetry": 0.78}, "Si14": {"Vzz_1e21_V_per_m2": 0.4, "asymmetry": 0.53}, "Si15": {"Vzz_1e21_V_per_m2": 0.45, "asymmetry": 0.52}, "Si16": {"Vzz_1e21_V_per_m2": -0.23, "asymmetry": 0.26}, "Si17": {"Vzz_1e21_V_per_m2": 0.46, "asymmetry": 0.8}, "Si18": {"Vzz_1e21_V_per_m2": -0.18, "asymmetry": 0.75}, "Si19": {"Vzz_1e21_V_per_m2": 0.23, "asymmetry": 0.42}, "Si20": {"Vzz_1e21_V_per_m2": -0.52, "asymmetry": 0.64}, "Si21": {"Vzz_1e21_V_per_m2": 0.52, "asymmetry": 0.7}, "Si22": {"Vzz_1e21_V_per_m2": 0.54, "asymmetry": 0.63}, "Si23": {"Vzz_1e21_V_per_m2": 0.43, "asymmetry": 0.4}, "Si24": {"Vzz_1e21_V_per_m2": 0.52, "asymmetry": 0.68}, "Si25": {"Vzz_1e21_V_per_m2": -1.9, "asymmetry": 0.66}, "Si26": {"Vzz_1e21_V_per_m2": 0.5, "asymmetry": 0.15}, "Si27": {"Vzz_1e21_V_per_m2": 0.5, "asymmetry": 0.42}, "Si28": {"Vzz_1e21_V_per_m2": -1.56, "asymmetry": 0.04}, "Si29": {"Vzz_1e21_V_per_m2": -1.61, "asymmetry": 0.08}, "Si30": {"Vzz_1e21_V_per_m2": 0.22, "asymmetry": 0.19}}}, "structure": {"cell": {"a": 8.589, "b": 9.408, "c": 9.41, "alpha": 70.52, "beta": 68.58, "gamma": 68.6}, "sites": [["Fe", "1a", -0.0001, -0.0002, 0], ["Ge", "1a", 0.7508, 0.6888, 0.1863], ["Si", "1a", 0.0006, 0.2464, 0.2497], ["Si", "1a", 0.0024, 0.4961, 0.2509], ["Si", "1a", 0.2392, 0.8195, 0.0596], ["Si", "1a", 0.248, 0.0615, 0.5653], ["Si", "1a", 0.2476, 0.5604, 0.8144], ["Si", "1a", 0.2472, 0.8133, 0.3109], ["Si", "1a", 0.2478, 0.5639, 0.0627], ["Si", "1a", 0.249, 0.3091, 0.8139], ["Si", "1a", 0.2503, 0.0606, 0.314], ["Si", "1a", 0.2498, 0.3112, 0.5634], ["Si", "1a", 0.4957, 0.6248, 0.3765], ["Si", "1a", 0.4974, 0.6243, 0.6259], ["Si", "1a", 0.4969, 0.875, 0.8743], ["Si", "1a", 0.499, 0.3759, 0.1251], ["Si", "1a", 0.4992, 0.8746, 0.6237], ["Si", "1a", 0.4996, 0.1235, 0.876], ["Si", "1a", 0.5007, 0.1254, 0.1249], ["Si", "1a", 0.5001, 0.3739, 0.3757], ["Si", "1a", 0.7487, 0.4367, 0.6874], ["Si", "1a", 0.7483, 0.6857, 0.935], ["Si", "1a", 0.7502, 0.1857, 0.6905], ["Si", "1a", 0.7507, 0.9377, 0.4362], ["Si", "1a", 0.7506, 0.1861, 0.4395], ["Si", "1a", 0.7502, 0.434, 0.9374], ["Si", "1a", 0.7597, 0.9439, 0.1798], ["Si", "1a", 0.9992, 0.75, 0.5002], ["Si", "1a", 0.9987, 0.75, 0.7514], ["Si", "1a", 0.9993, 0.9986, 0.761], ["Si", "1a", 0.9995, 0.2391, 0.0003], ["Si", "1a", 0.9998, 0.4987, 0.5011]], "relaxed_in": "r²SCAN", "starting_structure": "a calculated one from the Open Quantum Materials Database"}, "ground_state": {"method": "r²SCAN", "program": "dft", "energy_above_hull_meV_per_atom": 107, "magnetic_order": "none"}, "notes_on_the_results": {"notes": ["By Löwdin's projections, Ge's p orbital along the axis of Vzz holds 0.93 electrons, and the two across it 0.94 each on average. These counts move charge from anions to cations, so they compare only between sites with like neighbours, and to about 0.03 electron. In our tests an imbalance of under 0.2 electron followed the gradient poorly.", "Where the asymmetry is near 1, Vzz's sign and axis say little."]}, "run_times": {"this_property": ["r²SCAN single point with electric field gradients (32 atoms, 80 k-points): 30 s on 16 vCPUs (AMD EPYC).", "r²SCAN single point (32 atoms, 80 k-points): 50 s on 16 vCPUs (AMD EPYC).", "Together these used 21 vCPU-minutes."]}}